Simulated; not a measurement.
{"formula": "C16H20CoO10", "space_group": "P-1", "property": "magnetic ground state among collinear orders", "method": {"name": "r²SCAN+rVV10", "program": "dft", "known_error": "On insulators without a U in our tests, it told rightly whether a magnet has a net moment or is an antiferromagnet in 124 of 135, missed measured ordered moments by 0.4 μB on average, and gave an order to 9 of 22 that really have none. Its competing phases and elements may have used any of our builds. Put on one zero, their energies agreed within 0.13 meV per atom in nine of ten, but about one magnetic run in fifty ended in another state."}, "notes": ["The moments are spins alone, and a site's is that within a sphere whose radius is about 0.4 of its atom's shortest bond.", "Without a U, the gap in r²SCAN+rVV10 of a compound with moments on an open d shell can be several times too narrow."], "caution": "Some of these results are doubtful; see the notes after them.", "structure": {"cell": {"a": 4.84, "b": 5.475, "c": 15.139, "alpha": 86.7, "beta": 82.87, "gamma": 85.51}, "sites": [["Co", "1a", 0, 0, 0], ["H", "2i", 0.0603, 0.6721, 0.4033], ["H", "2i", 0.0851, 0.3072, 0.3026], ["H", "2i", 0.2561, 0.6297, 0.9418], ["H", "2i", 0.2272, 0.2783, 0.7182], ["H", "2i", 0.2418, 0.292, 0.8742], ["H", "2i", 0.2833, 0.6296, 0.5026], ["H", "2i", 0.3471, 0.4584, 0.2311], ["H", "2i", 0.442, 0.7095, 1.0144], ["H", "2i", 0.4682, 0.064, 0.8813], ["H", "2i", 0.4342, 0.4199, 0.3764], ["C", "2i", 0.0766, 0.1626, 0.6009], ["C", "2i", 0.0858, 0.9844, 0.5373], ["C", "2i", 0.0789, 0.2635, 0.1636], ["C", "2i", 0.2395, 0.1369, 0.6702], ["C", "2i", 0.2356, 0.29, 0.2428], ["C", "2i", 0.2672, 0.7761, 0.5484], ["C", "2i", 0.4208, 0.9282, 0.6788], ["C", "2i", 0.4322, 0.7465, 0.6176], ["O", "2i", 0.1375, 0.5972, 0.8412], ["O", "2i", 0.1791, 0.1054, 0.1084], ["O", "2i", 0.2536, 0.6776, 0.0039], ["O", "2i", 0.316, 0.1632, 0.9141], ["O", "2i", 0.4258, 0.0822, 0.2517]], "relaxed_in": "r²SCAN+rVV10", "starting_structure": "a measured one from the Crystallography Open Database"}, "values": {"magnetic_order": "ferromagnetic", "kind_of_order_is_decided_in_this_method": false, "net_moment_μB_per_formula_unit": 3.0, "magnetisation_T": 0.088, "site_moments_μB": {"Co": 2.6}, "list_of_orders": [{"order": "spins opposed in all of the Co–Co pairs at 4.84 Å, none at 5.47 Å and none at 15.14 Å", "energy_meV_per_magnetic_atom": -0.6}, {"order": "spins opposed in all of the Co–Co pairs at 4.84 Å, none at 5.47 Å and all at 15.14 Å", "energy_meV_per_magnetic_atom": -0.6}, {"order": "spins opposed in none of the Co–Co pairs at 4.84 Å, all at 5.47 Å and none at 15.14 Å", "energy_meV_per_magnetic_atom": -0.5}, {"order": "spins opposed in none of the Co–Co pairs at 4.84 Å, all at 5.47 Å and all at 15.14 Å", "energy_meV_per_magnetic_atom": -0.5}, {"order": "parallel spins", "energy_meV_per_magnetic_atom": 0}]}, "ground_state": {"method": "r²SCAN+rVV10", "program": "dft", "energy_above_hull_meV_per_atom": 157}, "notes_on_the_results": {"notes": ["By their coarse meshes of k-points, the list's energies can be several meV off.", "The lowest orders that were compared lie within 1 meV per magnetic atom of each other, so in this method the crystal would order only below about 10 K, if at all, unless other pairs of spins couple more strongly.", "Its volume ends 6% smaller than in the measured structure from which it began. The calculation leaves out thermal and zero-point expansion.", "The magnetic order is undecided, since the lowest states are too close to rank with confidence. One of them has opposed spins and no net moment, and the values are for another.", "No state is clearly lower than this one, of those found from nine collinear starts. The list's distances and energies, per Co, are from rougher runs with fewer k-points, on the structure relaxed from parallel spins. With the full k-points, and relaxed only where that promised a gain, the best other state lies 0.6 meV per Co lower. That is so slight that parallel spins are shown by convention. The gap depends on the order: in r²SCAN+rVV10 and on the same k-points, another state, with opposed spins and no net moment, has a gap that is 0.06 eV wider. The list leaves out further states, from −0.1 up.", "Other spin states of Co were relaxed from the one that is given, of a net 3 μB per Co, with any net moment held. They kept its symmetry, so another distortion could lower them. The state of 1 μB lies 406 meV per Co higher."]}}